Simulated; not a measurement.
{"formula": "HfNbCr", "space_group": "Imma", "property": "Bader charges", "method": {"name": "r²SCAN, with Bader's analysis of the density", "program": "our DFT code", "known_error": "In our tests on over 100 crystals, our DFT code's and VASP's mean charges of an element differed by 0.01 e in the median, and by about 0.3 e at most, in perchlorates, where our DFT code's match a calculation with all the electrons."}, "notes": ["A Bader charge is not an oxidation state: in a salt it's usually smaller, and in an alloy it also counts how the atoms share the space.", "Our own script averages the atoms' charges, and gives any maximum of the density on a bond between two like atoms of a non-metal or metalloid to those atoms.", "Electrons between the atoms, as in an electride, count as an atom's unless the density has a maximum there.", "The values leave out spin–orbit coupling.", "The remaining notes are on the crystal's structure and ground state.", "r²SCAN puts the magnetic metals Cr, Fe and Co too low in energy beside many of their compounds, so one that has been made can seem unstable, most of all where that element is among its competing phases.", "r²SCAN can give a metal moments that are too large, or that the real one lacks, and can choose the wrong order."], "structure": {"cell": {"a": 5.303, "b": 5.42, "c": 7.487}, "sites": [["Hf", "4e", 0, 0.25, 0.6221], ["Nb", "4a", 0, 0, 0], ["Cr", "4c", 0.25, 0.25, 0.25]], "relaxed_in": "r²SCAN", "starting_structure": "a calculated one from the Alexandria database"}, "values": {"mean_charges_e": {"Hf": 1.1, "Nb": -0.54, "Cr": -0.56}, "mean_basin_volumes_Å3": {"Hf": 16.7, "Nb": 20.3, "Cr": 16.8}}, "ground_state": {"method": "r²SCAN", "program": "our DFT code", "energy_above_hull_meV_per_atom": 77, "magnetic_order": "antiferromagnetic"}, "run_times": {"this_property": ["Our DFT code, r²SCAN single point with Bader charges (12 atoms, 512 k-points, spin-polarised): 47 s on 16 vCPUs (AMD EPYC)."]}}